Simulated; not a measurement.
{"material": "Hg₀.₁₂₅Zn₀.₈₇₅Se₀.₃₁₂₅Te₀.₆₈₇₅/In₀.₈₁₂₅Al₀.₁₈₇₅P₀.₆₈₇₅Sb₀.₃₁₂₅ on InP(110)", "family": "junctions between semiconductors of different families", "design": {"substrate": "InP", "face": "110", "first": "Hg0.125Zn0.875Se0.3125Te0.6875", "second": "In0.8125Al0.1875P0.6875Sb0.3125"}, "junction": "Hg₀.₁₂₅Zn₀.₈₇₅Se₀.₃₁₂₅Te₀.₆₈₇₅/In₀.₈₁₂₅Al₀.₁₈₇₅P₀.₆₈₇₅Sb₀.₃₁₂₅ on InP(110)", "substrate": "InP", "face": "110", "method": "VASP. Each layer is strained to the substrate's lattice and relaxed in r²SCAN+rVV10. Its band edges are HSE06's, plus the shift that spin–orbit coupling gives the valence edge in r²SCAN. A superlattice of the two, relaxed in r²SCAN, lines them up. An alloy's conduction edge is the centre of its lowest unfolded valley. Its valence edge comes from the centre of its cell's three top levels, split again by the standard three-band formula, with its parents' calculated splitting under this strain and the cell's own strength of spin–orbit coupling.", "check_against_measurements": {"summary": "Against 14 measured junctions between families, the barrier for holes missed by 0.38 eV on average and by up to 0.75. Ten have germanium or its tin alloy as one side, six of them from one laboratory, and all ten steps came out too large in size. Only two join a III–V to a II–VI, and both came out about 0.2 eV too small. The other two, with silicon and copper chloride, came out 0.6 eV too small, and silicon-rich layers were left out of these rules after that was seen. Ten were measured on (001), where the offset depends on the interface's make-up, and all were calculated on (110). Barriers for electrons missed by 0.34 on average, their changes were no better than predicting none, and the gaps weren't scored.", "properties": {"barrier for holes": {"bar": "missed, with values 0.38 eV off on average against a bar of 0.34, though its error in a change is 0.17 where predicting no change has 0.49", "least_change_taken_as_resolved": "0.65 eV"}}, "failed": {"barrier for electrons": "an error in a change of 0.34 eV, against a bar of 0.17 and 0.33 for predicting no change"}}, "limits": "The atoms are at rest and the interfaces abrupt. Each layer is taken as coherent and uniform, whether or not it could be grown so. This method's gaps are mostly too small, by up to about 0.3 eV in cubic III–V compounds, 0.5 in cubic II–VI ones and 0.9 in ZnO, so it can close a narrow gap that is really open. Real interfaces between families mix and dope each other, which is left out. Against the centre of the top levels in cells of 256 atoms, in r²SCAN without spin–orbit coupling, an alloy's valence edge was mostly within 0.04 eV, but up to 0.12 too low in alloys of very unlike anions, whose highest, partly localised level lay up to 0.18 above it. The small cell also mixes the valleys, so the conduction edge can lie 0.3 eV above the cell's lowest level, and is then uncertain by about 0.1.", "definition": "A barrier is the step in energy that a carrier meets in passing from the first layer into the second, as the mean of the superlattice's two interfaces. For electrons it is the second layer's conduction edge less the first's, and for holes the first layer's valence edge less the second's.", "barriers_eV": {"HSE06": {"electrons": -0.224, "holes": -0.305}, "HSE06 with spin–orbit coupling": {"electrons": -0.224, "holes": -0.193}}, "alignment_as_calculated": "of type I, with both carriers in the second layer, though its smaller barrier is near enough to zero for the method's error to change the type", "first_layer": {"material": "Hg0.125Zn0.875Se0.3125Te0.6875", "cell": "one special quasirandom structure of 32 atoms", "unstrained_a_by_Vegards_law_A": 6.008, "mean_strain_in_plane_percent": -2.05, "strain_along_growth_axis_percent": 1.73, "mean_tensile_stress_in_plane_GPa": -2.0, "mean_bond_lengths_A": {"Hg–Se": 2.647, "Hg–Te": 2.761, "Zn–Se": 2.471, "Zn–Te": 2.609}, "band_gap_eV": {"HSE06": 1.649, "HSE06 with spin–orbit coupling": 1.445}, "HSE06_valleys_above_conduction_edge_eV": {"Γ": [0.0], "L": [1.02, 0.97, 0.65, 0.65], "X": [1.27, 1.32, 0.98], "Δ": [1.3, 1.33, 1.03]}, "splitting_of_top_two_valence_bands_from_its_parents_under_this_strain_eV": 0.134, "small_cells_own_highest_level_above_the_valence_edge_eV": 0.051, "structure_before_relaxing": {"cell_A": [[8.323, 0.0, 0.0], [0.0, 11.77, 0.0], [0.0, 0.0, 8.603]], "symbols": ["Zn", "Se", "Zn", "Te", "Zn", "Se", "Zn", "Te", "Zn", "Te", "Zn", "Se", "Zn", "Te", "Hg", "Te", "Zn", "Te", "Zn", "Se", "Hg", "Se", "Zn", "Te", "Zn", "Te", "Zn", "Te", "Zn", "Te", "Zn", "Te"], "positions_A": [[0.0, 0.0, 1.075], [0.0, 1.471, 3.226], [2.081, 2.942, 3.226], [2.081, 4.414, 1.075], [0.0, 0.0, 5.377], [0.0, 1.471, 7.527], [2.081, 2.942, 7.527], [2.081, 4.414, 5.377], [0.0, 5.885, 1.075], [0.0, 7.356, 3.226], [2.081, 8.828, 3.226], [2.081, 10.299, 1.075], [0.0, 5.885, 5.377], [0.0, 7.356, 7.527], [2.081, 8.828, 7.527], [2.081, 10.299, 5.377], [4.161, 0.0, 1.075], [4.161, 1.471, 3.226], [6.242, 2.942, 3.226], [6.242, 4.414, 1.075], [4.161, 0.0, 5.377], [4.161, 1.471, 7.527], [6.242, 2.942, 7.527], [6.242, 4.414, 5.377], [4.161, 5.885, 1.075], [4.161, 7.356, 3.226], [6.242, 8.828, 3.226], [6.242, 10.299, 1.075], [4.161, 5.885, 5.377], [4.161, 7.356, 7.527], [6.242, 8.828, 7.527], [6.242, 10.299, 5.377]]}, "structure_after_relaxing": {"cell_A": [[8.323, 0.0, 0.0], [0.0, 11.77, 0.0], [0.0, 0.0, 8.644]], "symbols": ["Zn", "Se", "Zn", "Te", "Zn", "Se", "Zn", "Te", "Zn", "Te", "Zn", "Se", "Zn", "Te", "Hg", "Te", "Zn", "Te", "Zn", "Se", "Hg", "Se", "Zn", "Te", "Zn", "Te", "Zn", "Te", "Zn", "Te", "Zn", "Te"], "positions_A": [[0.043, 0.122, 1.087], [-0.023, 1.461, 3.211], [1.942, 2.907, 3.232], [2.048, 4.338, 1.068], [-0.027, 0.227, 5.395], [-0.008, 1.443, 7.596], [2.044, 2.816, 7.591], [2.065, 4.302, 5.427], [-0.105, 5.776, 1.079], [0.003, 7.31, 3.192], [2.063, 8.925, 3.095], [2.052, 10.477, 1.182], [-0.006, 5.869, 5.386], [-0.081, 7.226, 7.592], [2.081, 8.936, 7.664], [1.986, 10.371, 5.29], [4.081, 0.053, 1.014], [4.176, 1.592, 3.1], [6.375, 2.967, 3.133], [6.278, 4.307, 1.077], [4.223, 0.208, 5.48], [4.166, 1.571, 7.737], [6.278, 2.872, 7.691], [6.264, 4.271, 5.417], [4.268, 5.728, 1.115], [4.147, 7.322, 3.209], [6.244, 8.859, 3.206], [6.241, 10.358, 1.061], [4.175, 5.834, 5.382], [4.255, 7.221, 7.6], [6.261, 8.853, 7.583], [6.364, 10.26, 5.409]]}}, "second_layer": {"material": "In0.8125Al0.1875P0.6875Sb0.3125", "cell": "one special quasirandom structure of 32 atoms", "unstrained_a_by_Vegards_law_A": 6.01, "mean_strain_in_plane_percent": -2.08, "strain_along_growth_axis_percent": 1.47, "mean_tensile_stress_in_plane_GPa": -2.3, "mean_bond_lengths_A": {"Al–P": 2.386, "Al–Sb": 2.623, "In–P": 2.554, "In–Sb": 2.747}, "band_gap_eV": {"HSE06": 1.119, "HSE06 with spin–orbit coupling": 1.028}, "HSE06_valleys_above_conduction_edge_eV": {"Γ": [0.0], "L": [0.71, 0.72, 0.35, 0.34], "X": [0.71, 0.68, 0.38], "Δ": [0.75, 0.74, 0.44]}, "splitting_of_top_two_valence_bands_from_its_parents_under_this_strain_eV": 0.129, "small_cells_own_highest_level_above_the_valence_edge_eV": 0.137, "structure_before_relaxing": {"cell_A": [[8.323, 0.0, 0.0], [0.0, 11.77, 0.0], [0.0, 0.0, 8.607]], "symbols": ["In", "P", "In", "P", "In", "P", "In", "P", "In", "Sb", "In", "Sb", "In", "P", "In", "P", "In", "Sb", "In", "P", "Al", "P", "Al", "P", "In", "P", "In", "Sb", "In", "P", "Al", "Sb"], "positions_A": [[0.0, 0.0, 1.076], [0.0, 1.471, 3.228], [2.081, 2.942, 3.228], [2.081, 4.414, 1.076], [0.0, 0.0, 5.38], [0.0, 1.471, 7.531], [2.081, 2.942, 7.531], [2.081, 4.414, 5.38], [0.0, 5.885, 1.076], [0.0, 7.356, 3.228], [2.081, 8.828, 3.228], [2.081, 10.299, 1.076], [0.0, 5.885, 5.38], [0.0, 7.356, 7.531], [2.081, 8.828, 7.531], [2.081, 10.299, 5.38], [4.161, 0.0, 1.076], [4.161, 1.471, 3.228], [6.242, 2.942, 3.228], [6.242, 4.414, 1.076], [4.161, 0.0, 5.38], [4.161, 1.471, 7.531], [6.242, 2.942, 7.531], [6.242, 4.414, 5.38], [4.161, 5.885, 1.076], [4.161, 7.356, 3.228], [6.242, 8.828, 3.228], [6.242, 10.299, 1.076], [4.161, 5.885, 5.38], [4.161, 7.356, 7.531], [6.242, 8.828, 7.531], [6.242, 10.299, 5.38]]}, "structure_after_relaxing": {"cell_A": [[8.323, 0.0, 0.0], [0.0, 11.77, 0.0], [0.0, 0.0, 8.624]], "symbols": ["In", "P", "In", "P", "In", "P", "In", "P", "In", "Sb", "In", "Sb", "In", "P", "In", "P", "In", "Sb", "In", "P", "Al", "P", "Al", "P", "In", "P", "In", "Sb", "In", "P", "Al", "Sb"], "positions_A": [[-0.042, 0.289, 1.064], [0.011, 1.575, 3.267], [2.01, 3.117, 3.229], [2.095, 4.392, 1.012], [0.076, 0.15, 5.421], [-0.089, 1.657, 7.521], [2.103, 2.977, 7.52], [2.089, 4.411, 5.43], [-0.025, 5.771, 0.893], [0.025, 7.238, 3.247], [2.242, 8.884, 3.432], [2.068, 10.315, 1.075], [-0.038, 5.745, 5.545], [-0.057, 7.317, 7.504], [2.078, 8.744, 7.446], [2.163, 10.411, 5.499], [4.217, 0.182, 0.845], [4.151, 1.403, 3.332], [6.314, 3.08, 3.256], [6.214, 4.278, 0.927], [4.06, 0.045, 5.608], [4.248, 1.601, 7.391], [6.225, 2.957, 7.504], [6.228, 4.297, 5.532], [4.173, 5.857, 1.037], [4.136, 7.185, 3.26], [6.083, 8.768, 3.254], [6.275, 10.18, 0.922], [4.196, 5.826, 5.432], [4.225, 7.308, 7.525], [6.253, 8.547, 7.512], [6.167, 10.273, 5.544]]}}, "superlattice_before_relaxing": {"cell_A": [[8.323, 0.0, 0.0], [0.0, 11.77, 0.0], [0.0, 0.0, 34.536]], "symbols": ["Zn", "Se", "Zn", "Te", "Zn", "Se", "Zn", "Te", "Zn", "Te", "Zn", "Se", "Zn", "Te", "Hg", "Te", "Zn", "Te", "Zn", "Se", "Hg", "Se", "Zn", "Te", "Zn", "Te", "Zn", "Te", "Zn", "Te", "Zn", "Te", "Zn", "Se", "Zn", "Te", "Zn", "Se", "Zn", "Te", "Zn", "Te", "Zn", "Se", "Zn", "Te", "Hg", "Te", "Zn", "Te", "Zn", "Se", "Hg", "Se", "Zn", "Te", "Zn", "Te", "Zn", "Te", "Zn", "Te", "Zn", "Te", "In", "P", "In", "P", "In", "P", "In", "P", "In", "Sb", "In", "Sb", "In", "P", "In", "P", "In", "Sb", "In", "P", "Al", "P", "Al", "P", "In", "P", "In", "Sb", "In", "P", "Al", "Sb", "In", "P", "In", "P", "In", "P", "In", "P", "In", "Sb", "In", "Sb", "In", "P", "In", "P", "In", "Sb", "In", "P", "Al", "P", "Al", "P", "In", "P", "In", "Sb", "In", "P", "Al", "Sb"], "positions_A": [[0.043, 0.122, 1.087], [8.299, 1.461, 3.211], [1.942, 2.907, 3.232], [2.048, 4.338, 1.068], [8.296, 0.227, 5.395], [8.314, 1.443, 7.596], [2.044, 2.816, 7.591], [2.065, 4.302, 5.427], [8.218, 5.776, 1.079], [0.003, 7.31, 3.192], [2.063, 8.925, 3.095], [2.052, 10.477, 1.182], [8.317, 5.869, 5.386], [8.241, 7.226, 7.592], [2.081, 8.936, 7.664], [1.986, 10.371, 5.29], [4.081, 0.053, 1.014], [4.176, 1.592, 3.1], [6.375, 2.967, 3.133], [6.278, 4.307, 1.077], [4.223, 0.208, 5.48], [4.166, 1.571, 7.737], [6.278, 2.872, 7.691], [6.264, 4.271, 5.417], [4.268, 5.728, 1.115], [4.147, 7.322, 3.209], [6.244, 8.859, 3.206], [6.241, 10.358, 1.061], [4.175, 5.834, 5.382], [4.255, 7.221, 7.6], [6.261, 8.853, 7.583], [6.364, 10.26, 5.409], [0.043, 0.122, 9.73], [8.299, 1.461, 11.855], [1.942, 2.907, 11.876], [2.048, 4.338, 9.711], [8.296, 0.227, 14.039], [8.314, 1.443, 16.24], [2.044, 2.816, 16.235], [2.065, 4.302, 14.071], [8.218, 5.776, 9.723], [0.003, 7.31, 11.835], [2.063, 8.925, 11.739], [2.052, 10.477, 9.826], [8.317, 5.869, 14.03], [8.241, 7.226, 16.235], [2.081, 8.936, 16.307], [1.986, 10.371, 13.934], [4.081, 0.053, 9.658], [4.176, 1.592, 11.744], [6.375, 2.967, 11.777], [6.278, 4.307, 9.721], [4.223, 0.208, 14.124], [4.166, 1.571, 16.381], [6.278, 2.872, 16.335], [6.264, 4.271, 14.061], [4.268, 5.728, 9.759], [4.147, 7.322, 11.853], [6.244, 8.859, 11.85], [6.241, 10.358, 9.705], [4.175, 5.834, 14.026], [4.255, 7.221, 16.243], [6.261, 8.853, 16.227], [6.364, 10.26, 14.053], [8.281, 0.289, 18.352], [0.011, 1.575, 20.555], [2.01, 3.117, 20.516], [2.095, 4.392, 18.299], [0.076, 0.15, 22.708], [8.234, 1.657, 24.808], [2.103, 2.977, 24.808], [2.089, 4.411, 22.718], [8.297, 5.771, 18.18], [0.025, 7.238, 20.534], [2.242, 8.884, 20.72], [2.068, 10.315, 18.363], [8.285, 5.745, 22.833], [8.265, 7.317, 24.791], [2.078, 8.744, 24.734], [2.163, 10.411, 22.786], [4.217, 0.182, 18.132], [4.151, 1.403, 20.619], [6.314, 3.08, 20.544], [6.214, 4.278, 18.215], [4.06, 0.045, 22.896], [4.248, 1.601, 24.679], [6.225, 2.957, 24.791], [6.228, 4.297, 22.819], [4.173, 5.857, 18.324], [4.136, 7.185, 20.548], [6.083, 8.768, 20.541], [6.275, 10.18, 18.21], [4.196, 5.826, 22.719], [4.225, 7.308, 24.813], [6.253, 8.547, 24.799], [6.167, 10.273, 22.831], [8.281, 0.289, 26.976], [0.011, 1.575, 29.179], [2.01, 3.117, 29.14], [2.095, 4.392, 26.923], [0.076, 0.15, 31.332], [8.234, 1.657, 33.432], [2.103, 2.977, 33.432], [2.089, 4.411, 31.342], [8.297, 5.771, 26.804], [0.025, 7.238, 29.158], [2.242, 8.884, 29.344], [2.068, 10.315, 26.987], [8.285, 5.745, 31.456], [8.265, 7.317, 33.415], [2.078, 8.744, 33.358], [2.163, 10.411, 31.41], [4.217, 0.182, 26.756], [4.151, 1.403, 29.243], [6.314, 3.08, 29.168], [6.214, 4.278, 26.839], [4.06, 0.045, 31.52], [4.248, 1.601, 33.303], [6.225, 2.957, 33.415], [6.228, 4.297, 31.443], [4.173, 5.857, 26.948], [4.136, 7.185, 29.172], [6.083, 8.768, 29.165], [6.275, 10.18, 26.834], [4.196, 5.826, 31.343], [4.225, 7.308, 33.437], [6.253, 8.547, 33.423], [6.167, 10.273, 31.455]]}, "superlattice_after_relaxing": {"cell_A": [[8.323, 0.0, 0.0], [0.0, 11.77, 0.0], [0.0, 0.0, 34.536]], "symbols": ["Zn", "Se", "Zn", "Te", "Zn", "Se", "Zn", "Te", "Zn", "Te", "Zn", "Se", "Zn", "Te", "Hg", "Te", "Zn", "Te", "Zn", "Se", "Hg", "Se", "Zn", "Te", "Zn", "Te", "Zn", "Te", "Zn", "Te", "Zn", "Te", "Zn", "Se", "Zn", "Te", "Zn", "Se", "Zn", "Te", "Zn", "Te", "Zn", "Se", "Zn", "Te", "Hg", "Te", "Zn", "Te", "Zn", "Se", "Hg", "Se", "Zn", "Te", "Zn", "Te", "Zn", "Te", "Zn", "Te", "Zn", "Te", "In", "P", "In", "P", "In", "P", "In", "P", "In", "Sb", "In", "Sb", "In", "P", "In", "P", "In", "Sb", "In", "P", "Al", "P", "Al", "P", "In", "P", "In", "Sb", "In", "P", "Al", "Sb", "In", "P", "In", "P", "In", "P", "In", "P", "In", "Sb", "In", "Sb", "In", "P", "In", "P", "In", "Sb", "In", "P", "Al", "P", "Al", "P", "In", "P", "In", "Sb", "In", "P", "Al", "Sb"], "positions_A": [[0.037, 0.148, 0.917], [8.292, 1.456, 3.085], [1.941, 2.902, 3.126], [2.059, 4.49, 1.05], [8.294, 0.258, 5.3], [8.314, 1.451, 7.51], [2.046, 2.817, 7.527], [2.067, 4.268, 5.341], [8.194, 5.932, 0.865], [-0.008, 7.282, 3.128], [2.058, 8.901, 3.024], [2.046, 10.407, 1.052], [8.307, 5.815, 5.29], [8.234, 7.198, 7.481], [2.074, 8.913, 7.531], [1.975, 10.389, 5.178], [4.086, 0.035, 0.787], [4.161, 1.561, 2.915], [6.355, 2.962, 2.953], [6.255, 4.343, 0.87], [4.208, 0.237, 5.336], [4.162, 1.565, 7.624], [6.272, 2.868, 7.578], [6.246, 4.233, 5.272], [4.282, 5.914, 0.863], [4.157, 7.317, 3.122], [6.25, 8.842, 3.225], [6.246, 10.292, 1.054], [4.168, 5.812, 5.27], [4.254, 7.206, 7.488], [6.262, 8.838, 7.508], [6.359, 10.294, 5.365], [0.043, 0.109, 9.638], [8.292, 1.452, 11.759], [1.952, 2.868, 11.817], [2.044, 4.33, 9.655], [8.295, 0.274, 13.978], [8.316, 1.608, 16.155], [2.038, 3.023, 16.378], [2.064, 4.265, 14.014], [8.212, 5.771, 9.634], [-0.003, 7.336, 11.72], [2.063, 8.954, 11.645], [2.049, 10.462, 9.695], [8.316, 5.796, 13.826], [8.251, 7.134, 16.036], [2.035, 8.925, 16.215], [1.962, 10.381, 13.845], [4.076, 0.041, 9.54], [4.173, 1.548, 11.649], [6.357, 2.943, 11.661], [6.266, 4.305, 9.614], [4.201, 0.2, 14.076], [4.174, 1.776, 16.216], [6.29, 3.065, 16.402], [6.259, 4.239, 13.951], [4.257, 5.734, 9.663], [4.138, 7.333, 11.764], [6.229, 8.879, 11.769], [6.238, 10.353, 9.612], [4.171, 5.775, 13.89], [4.221, 7.182, 16.103], [6.27, 8.769, 16.065], [6.368, 10.282, 13.965], [8.277, 0.276, 18.525], [0.014, 1.582, 20.7], [2.014, 3.11, 20.627], [2.092, 4.265, 18.357], [0.078, 0.12, 22.823], [8.239, 1.652, 24.901], [2.106, 2.979, 24.871], [2.092, 4.449, 22.801], [8.335, 5.665, 18.412], [0.032, 7.312, 20.624], [2.265, 8.928, 20.804], [2.091, 10.372, 18.45], [8.292, 5.796, 22.922], [8.269, 7.333, 24.908], [2.084, 8.747, 24.853], [2.176, 10.407, 22.904], [4.228, 0.238, 18.32], [4.163, 1.427, 20.802], [6.328, 3.086, 20.737], [6.242, 4.261, 18.445], [4.077, 0.026, 23.03], [4.257, 1.598, 24.795], [6.233, 2.957, 24.905], [6.241, 4.338, 22.967], [4.158, 5.722, 18.545], [4.146, 7.216, 20.641], [6.077, 8.828, 20.489], [6.266, 10.245, 18.138], [4.205, 5.859, 22.824], [4.234, 7.322, 24.922], [6.258, 8.56, 24.876], [6.168, 10.24, 22.864], [8.29, 0.286, 27.069], [0.019, 1.577, 29.264], [2.004, 3.139, 29.205], [2.098, 4.392, 26.985], [0.076, 0.111, 31.386], [8.237, 1.509, 33.539], [2.1, 2.803, 33.347], [2.084, 4.422, 31.413], [8.302, 5.768, 26.907], [0.027, 7.191, 29.291], [2.241, 8.841, 29.451], [2.075, 10.309, 27.112], [8.282, 5.772, 31.652], [8.246, 7.382, 33.603], [2.085, 8.766, 33.483], [2.17, 10.389, 31.504], [4.216, 0.187, 26.879], [4.148, 1.428, 29.349], [6.326, 3.088, 29.265], [6.223, 4.276, 26.943], [4.068, 0.022, 31.589], [4.247, 1.437, 33.461], [6.232, 2.812, 33.415], [6.236, 4.283, 31.549], [4.18, 5.845, 27.035], [4.141, 7.155, 29.263], [6.092, 8.727, 29.233], [6.278, 10.185, 26.92], [4.203, 5.838, 31.465], [4.242, 7.339, 33.55], [6.242, 8.612, 33.539], [6.166, 10.253, 31.507]]}, "run_times": ["r²SCAN+rVV10 relaxation of a strained layer in VASP, 2 runs (32 atoms): 2,121 to 3,495 s each on 16 vCPUs (AMD EPYC, Intel Xeon).", "r²SCAN and HSE06 levels of a strained layer in VASP, 2 runs (32 atoms): 1,906 to 2,503 s each on 16 vCPUs (AMD EPYC).", "r²SCAN levels of a strained layer, without and with spin–orbit coupling, in VASP, 2 runs (32 atoms): 637 to 848 s each on 16 vCPUs (Intel Xeon).", "r²SCAN relaxation of the superlattice in VASP, 2 runs (128 atoms): 5,291 to 5,475 s each on 60 vCPUs (AMD EPYC, Intel Xeon)."]}